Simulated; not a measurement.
{"formula": "La4MnOS6", "space_group": "P6_3mc", "property": "surface energy and band edges", "of": {"face": "(1 0 -1 1)", "terminations": ["3 S, with La2MnS2 at 0.21 Å beneath it as cut", "La, with La at 0.50 Å and 3 S at 0.61 Å beneath it as cut"]}, "method": {"name": "r²SCAN on a slab", "program": "dft"}, "notes": ["Those differ slightly, which adds to the error of any difference between the runs, and can by itself fail a check.", "The cut breaks 13.7 La–S (2.84 to 3.50 Å), 2.9 Mn–S (2.50 to 2.83 Å), 1.0 La–Mn (3.50 Å) and 1.0 La–O (2.39 Å) bonds per nm², for the two new faces together.", "The La–Mn pairs were taken for bonds by their distances alone. Here those atoms are at most weakly bonded to each other, so those pairs are better read as contacts.", "The slab's two sides differ, so its energy and stress are their means, and any pair of numbers is in the order of the terminations.", "The slab is bare and stoichiometric. A learned potential (PET-OMat) chose its cut.", "The remaining notes are on the crystal's structure and ground state.", "r²SCAN can choose the wrong magnetic order, or give one to a crystal that really has none."], "caution": "Some of these results are doubtful; see the notes after them.", "structure": {"cell": {"a": 9.517, "c": 6.855}, "sites": [["La", "2b", "1/3", "2/3", 0], ["La", "6c", 0.1975, 0.8025, 0.4672], ["Mn", "2a", 0, 0, 0.2804], ["O", "2b", "1/3", "2/3", 0.3459], ["S", "6c", 0.1231, 0.8769, 0.0679], ["S", "6c", 0.4693, 0.5307, 0.7453]], "relaxed_in": "r²SCAN", "starting_structure": "a measured one from the Crystallography Open Database", "slab": {"atoms": 72, "thickness_A": 15.8, "surface_cell": {"a": 9.52, "b": 11.73, "gamma": 66.1}}}, "values": {"mean_surface_energy_J_per_m2": null, "ionisation_energy_eV": null, "electron_affinity_eV": null}, "ground_state": {"method": "r²SCAN", "program": "dft", "energy_above_hull_meV_per_atom": 15, "magnetic_order": "antiferromagnetic"}, "notes_on_the_results": {"notes": ["As cut, the slab has an electric field inside, from a polar cut or from charge that passes between its sides, and it wasn't relaxed. Another termination of this face needn't have one. Such a field tilts a slab's levels, and makes its energy depend on its thickness. So its figures are unreliable, and none is given as a value.", "The remaining notes are on the crystal's structure and ground state.", "Without a U, the gap in r²SCAN of a compound with moments on an open d shell can be several times too narrow."], "on_the_method": {"known_error": "None applies, since it gives no value."}}, "run_times": {"this_property": ["The learned potential PET-OMat, first guess at the structure, which DFT may not use (24 atoms): 7 s on 4 vCPUs (Intel Xeon).", "The learned potential PET-OMat, screening and relaxations of candidate slabs, 4 runs: from 77 s (at most 96 atoms, 1 face) to 7.2 min (at most 96 atoms, 10 faces) on 16 vCPUs (AMD EPYC), summing to 15 min.", "r²SCAN relaxation in a fixed cell, 6 runs (spin-polarised, cell with vacuum): from 56 s (48 atoms, 4 k-points, 6 steps) to 5.2 min (120 atoms, 3 k-points, 6 steps) on 16 vCPUs (AMD EPYC), summing to 15 min.", "r²SCAN single point, 13 runs (spin-polarised): from 32 s (24 atoms, 45 k-points) to 7.0 min (72 atoms, 9 k-points, cell with vacuum) on 16 vCPUs (AMD EPYC), summing to 30 min.", "r²SCAN single point, 2 runs (24 atoms, spin-polarised): 55 s (3×3×3 k-mesh) and 55 s (36 k-points) on 4 vCPUs (AMD EPYC).", "r²SCAN single point (72 atoms, 36 k-points, spin-polarised, cell with vacuum): 8.6 min on 32 vCPUs (AMD EPYC).", "r²SCAN single point with band energies, 3 runs (spin-polarised, cell with vacuum): from 3.8 min (72 atoms, 9 k-points, bands at 10 k-points) to 14 min (120 atoms, 6 k-points, bands at 17 k-points) on 16 vCPUs (AMD EPYC), summing to 21 min.", "r²SCAN single point with band energies (24 atoms, 3×3×3 k-mesh, bands at 1 k-point, spin-polarised): 56 s on 4 vCPUs (AMD EPYC).", "HSE06 single point with band energies (24 atoms, 3×3×3 k-mesh, bands at 5 k-points, spin-polarised): 6.0 min on 16 vCPUs (Intel Xeon).", "HSE06 single point, unfinished (48 atoms, 4 k-points, spin-polarised, cell with vacuum): 6.0 h on 16 vCPUs (AMD EPYC).", "HSE06 single point, 2 runs (spin-polarised, cell with vacuum): 48 min (48 atoms, 4 k-points) and 52 min (72 atoms, 2 k-points) on 32 vCPUs (AMD EPYC).", "r²SCAN single point (72 atoms, 36 k-points, spin-polarised, cell with vacuum): 2.1 h on 16 vCPUs (AMD EPYC).", "Together these used 210 vCPU-hours.", "These runs were for 4 cuts of its faces together."]}}